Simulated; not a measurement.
{"formula": "Ce6Si4S17", "space_group": "P-1", "property": "a calculation that gave no result", "of": "relaxed structure and ground state", "method": {"name": "OFR2", "program": "VASP 6.6.1", "in_general": "The crystal is relaxed with density functional theory in VASP, a plane-wave PAW code, using OFR2, a meta-GGA functional that takes the density's Laplacian in place of the orbitals' kinetic energy, with spin. DFT starts from a learned potential's guess (PET-MAD or PET-OMat) where that lies near the starting structure, and from the starting structure too where the guess goes far. A few collinear magnetic orders are tried wherever a moment survives, and the relaxation keeps the starting symmetry unless such an order lowers it. All this is at 0 K, for perfectly ordered crystals, without zero-point energy, spin–orbit coupling, a Hubbard U or long-range dispersion forces. VASP gives the energies, forces and stresses, and our own optimiser moves the atoms and the cell, with the stress corrected for the finite cutoff. In our tests 14 of 17 magnets with up to four atoms gave a result, for 4 to 38 core-hours each, and most larger ones hadn't after three hours on 16 CPUs. Its stress missed its energy's slope by enough to move the volumes of elemental H, Mn and Fe by 4 to 5%, and its forces on Zr were noisy by up to 0.08 eV/Å. Two elements that it doesn't take here converged in it to energies that seem too low by over 0.1 eV per atom, and a compound could do the same."}, "notes": ["Its times may leave out other runs that it had begun."], "structure": {"relaxed_in": null, "starting_structure": "a measured one from the Crystallography Open Database", "before_relaxation": {"space_group": "P-1", "cell": {"a": 8.958, "b": 10.002, "c": 14.265, "alpha": 82.19, "beta": 86.89, "gamma": 89.51}, "sites": [["Ce", "2i", 0.0225, 0.2687, 0.4591], ["Ce", "2i", 0.0816, 0.5789, 0.1666], ["Ce", "2i", 0.1061, 0.8846, 0.8183], ["Ce", "2i", 0.3303, 0.9135, 0.3421], ["Ce", "2i", 0.372, 0.569, 0.6733], ["Ce", "2i", 0.4467, 0.2395, 0.0006], ["Si", "2i", 0.2311, 0.9382, 0.0987], ["Si", "2i", 0.25, 0, 0.5846], ["Si", "2i", 0.2513, 0.559, 0.9227], ["Si", "2i", 0.2735, 0.5567, 0.3949], ["S", "2i", 0.0097, 0.8719, 0.1133], ["S", "2i", 0.0137, 0.9964, 0.6229], ["S", "2i", 0.0422, 0.6473, 0.9524], ["S", "2i", 0.0718, 0.6453, 0.721], ["S", "2i", 0.1059, 0.7, 0.346], ["S", "2i", 0.1841, 0.4821, 0.5327], ["S", "2i", 0.2477, 0.1134, 0.1681], ["S", "2i", 0.2585, 0.3851, 0.8502], ["S", "2i", 0.2946, 0.8095, 0.5402], ["S", "2i", 0.2972, 0.4107, 0.3047], ["S", "2i", 0.3117, 0.1351, 0.4627], ["S", "2i", 0.3215, 0.9808, 0.9572], ["S", "2i", 0.3407, 0.5015, 0.0567], ["S", "2i", 0.3555, 0.0297, 0.7074], ["S", "2i", 0.3674, 0.7844, 0.1666], ["S", "2i", 0.3855, 0.7114, 0.8395], ["S", "2i", 0.4818, 0.652, 0.3981]]}}, "notes_on_the_results": {"notes": ["The electrons did not reach self-consistency."]}, "run_times": {"this_calculation": ["The learned potential PET-MAD, first guess at the structure, which DFT may not use (54 atoms): 14 s on 4 vCPUs (Intel Xeon).", "VASP, OFR2 single point, with its SCF unconverged, 2 runs (54 atoms, 4 k-points, spin-polarised, light settings): 5.4 to 5.5 h each on 16 vCPUs.", "VASP, check of an input that wasn't run, unfinished: 2 s on 16 vCPUs (Intel Xeon).", "Together these used 174 vCPU-hours."]}}